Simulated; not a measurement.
{"formula": "C14H6Cl2F4N6", "space_group": "P2_1/c", "property": "refractive index and optical absorption", "method": {"name": "r²SCAN+rVV10 by independent particles, moved to HSE06's gap, without excitons, local fields, phonons or spin–orbit coupling", "program": "dft", "known_error": "In our tests on three crystals of molecules or rare-gas atoms the refractive index was 6 to 9% too high, partly because their relaxed cells are denser than the measured ones."}, "notes": ["Local fields, which are strong in a molecule or a molecular ion, would lower the index most along its bonds, and can halve the birefringence.", "The onsets rest on HSE06's gap, which is too narrow in such crystals, and leave out excitons, which lower a real edge and so take back much of that error, or reverse it. In our two tests, that gap lay 0.3 and 0.4 eV above the measured edge of absorption.", "Coordinates of k are in the reciprocal axes of the conventional cell.", "The remaining notes are on the crystal's structure and ground state.", "In a crystal of molecules, the gap in r²SCAN+rVV10 was typically 35 to 45% narrower than by G₀W₀ in our tests."], "structure": {"cell": {"a": 7.088, "b": 12.457, "c": 10.626, "beta": 130.68}, "sites": [["C", "4e", 0.0326, 0.2233, 0.3751], ["C", "4e", 0.077, 0.6732, 0.0688], ["C", "4e", 0.2437, 0.0062, 0.8894], ["C", "4e", 0.2519, 0.0963, 0.68], ["C", "4e", 0.3345, 0.688, 0.2018], ["C", "4e", 0.3694, 0.5413, 0.5425], ["C", "4e", 0.3703, 0.0494, 0.8408], ["H", "4e", 0.1344, 0.6905, 0.846], ["H", "4e", 0.2262, 0.2368, 0.4365], ["H", "4e", 0.3711, 0.1066, 0.6494], ["N", "4e", 0.0219, 0.1253, 0.5794], ["N", "4e", 0.154, 0.7391, 0.7768], ["N", "4e", 0.3819, 0.7403, 0.328], ["Cl", "4e", 0.4305, 0.144, 0.2913], ["F", "4e", 0.0041, 0.5058, 0.7143], ["F", "4e", 0.2346, 0.5825, 0.5777]], "relaxed_in": "r²SCAN+rVV10", "starting_structure": "a measured one from the Crystallography Open Database"}, "values": {"refractive_index_at_long_wavelengths": 2.01, "electronic_permittivity": 4.05, "refractive_index_at_589_nm": 2.35, "refractive_index_at_589_nm_by_polarisation": {"along b": 1.94, "at 6° from a": 1.94, "nearly perpendicular to the ab plane": 2.99}, "birefringence_at_long_wavelengths": 0.619, "birefringence_at_589_nm": 1.045, "abbe_number": null, "onset_of_direct_absorption_at_1_per_μm_eV": 2.66, "onset_above_band_gap_eV": 0.0, "onset_of_direct_absorption_at_10_per_μm_eV": 2.67, "direct_absorption_at_589_nm_per_μm": 0, "efficiency_of_an_ideal_solar_cell_0.5_μm_thick_by_direct_absorption_percent": 9.5}, "ground_state": {"method": "r²SCAN+rVV10", "program": "dft", "energy_above_hull_meV_per_atom": 345, "magnetic_order": "none"}, "notes_on_the_results": {"notes": ["Every transition is moved up by 0.62 eV, which makes the least direct gap 2.66 eV, as in HSE06. That is also its band gap.", "The transition across r²SCAN+rVV10's least direct gap, at the zone-boundary point k = (0.5, 0, 0), is allowed: its Kane energy 2|p|²/m is 2.18 eV, as a mean over polarisations.", "Some polarisation reaches 1 per μm at 2.66 eV, and at 3.18 eV all of them do, a spread of 0.51 eV. The first polarisation lies perpendicular to the ab plane and the last at 28° from a, 60° apart.", "Up to 10 eV, the mean ε₂, smoothed by 0.1 eV, has 7 peaks, of which the lowest in energy and the most prominent are 12 at 2.8 eV, 1.2 at 3.5 eV, 3.2 at 6.2 eV and 2.0 at 7.3 eV.", "The mean index rises by 0.7922 from 656 to 486 nm, for an Abbe number of 1.7, which doesn't count, since the crystal absorbs at or near those wavelengths.", "Sunlight (AM1.5G) offers 4.4 mA/cm² above the band gap of 2.66 eV, of which a film 500 nm thick on a mirror, with no reflection at its front, absorbs 4.4. With only the radiative loss of a perfect absorber with that gap, a film's efficiency would be 9.5%.", "The remaining notes are on the crystal's structure and ground state.", "Its volume ends 6% smaller than in the measured structure from which it began. The calculation leaves out thermal and zero-point expansion."]}, "run_times": {"this_property": ["HSE06 single point with band energies (64 atoms, 12 k-points, bands at 7 k-points): 58 s on 32 vCPUs (Intel Xeon).", "r²SCAN+rVV10 single point with independent-particle optics (64 atoms, 24 k-points, 299 bands, k·p interpolation between the k-points): 1.9 min on 16 vCPUs (Intel Xeon).", "r²SCAN+rVV10 single point with independent-particle optics (64 atoms, 24 k-points, 1 k-point for the optics, 85 empty bands): 39 s on 16 vCPUs (Intel Xeon).", "Together these used 72 vCPU-minutes."]}}